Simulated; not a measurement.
{"formula": "Y5Ir4Au", "space_group": "P4/mmm", "property": "magnetic moments under pressure", "method": {"name": "r²SCAN, from cells of slightly less and more volume with the shape and atoms relaxed, at 0 K", "program": "dft", "known_error": "In our tests of r²SCAN on three strongly magnetic metals, the net moment's fall with pressure was within 12% of the measured one in two of them, but three times too small in YFe₂, and in 29 crystals whose d ln m/d ln V was 1 or more, another meta-GGA found no magnetic order in half, and typically differed by a factor of two in the rest."}, "notes": ["The values leave out spin–orbit coupling."], "caution": "Some of these results are doubtful; see the notes after them.", "structure": {"cell": {"a": 3.411, "c": 17.678}, "sites": [["Y", "1a", 0, 0, 0], ["Y", "2g", 0, 0, 0.1943], ["Y", "2g", 0, 0, 0.389], ["Ir", "2h", 0.5, 0.5, 0.0976], ["Ir", "2h", 0.5, 0.5, 0.2941], ["Au", "1d", 0.5, 0.5, 0.5]], "relaxed_in": "r²SCAN", "starting_structure": "a calculated one from the Alexandria database"}, "values": {"log_moment_slope_with_log_volume": 4.74, "hydrostatic_bulk_modulus_GPa": 124}, "ground_state": {"method": "r²SCAN", "program": "dft", "energy_above_hull_meV_per_atom": 0, "magnetic_order": "antiferromagnetic", "kind_of_order_is_decided_in_this_method": false}, "notes_on_the_results": {"notes": ["With 2% less and more volume (steps of 0.02 in ln V), and the shape and atoms relaxed, in the same magnetic order, the pressure changes by +2.60 and −2.38 GPa, which is a bulk modulus of 124 GPa. Each 1% of volume changes a by 0.35% and c by 0.31%.", "The integral of the spin density's size, which is 0.11 μB per atom, changes by −10.30% when squeezed and by +8.68% when stretched, so d ln m/d ln V is 4.74.", "Its elastic constants didn't settle whether the structure is mechanically stable, and these results are for it with its symmetry kept.", "The remaining notes are on the crystal's structure and ground state.", "The magnetic order is undecided, since the lowest states are too close to rank with confidence. DFT often gives a metal weak moments that the real one lacks, so this one's may not be real."]}, "run_times": {"this_property": ["r²SCAN relaxation in a fixed cell, 7 runs (10 atoms, 400 k-points, spin-polarised): from 15 s (1 step) to 52 s (4 steps) on 16 vCPUs (AMD EPYC), summing to 4.2 min."]}}